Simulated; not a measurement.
{"formula": "ZnSb2O6", "space_group": "P4_2/mnm", "property": "relaxed structure and ground state", "method": {"name": "LAK", "program": "VASP 6.6.1", "in_general": "The crystal is relaxed with density functional theory in VASP, a plane-wave PAW code, using LAK, a meta-GGA functional, with spin. DFT starts from a learned potential's guess (PET-MAD or PET-OMat) where that lies near the starting structure, and from the starting structure too where the guess goes far. A few collinear magnetic orders are tried wherever a moment survives, and the relaxation keeps the starting symmetry unless such an order lowers it. All this is at 0 K, for perfectly ordered crystals, without zero-point energy, spin–orbit coupling, a Hubbard U or long-range dispersion forces. VASP gives the energies, forces and stresses, and our own optimiser moves the atoms and the cell, with the stress corrected for the finite cutoff."}, "structure": {"cell": {"a": 4.717, "c": 9.377}, "sites": [["Zn", "2a", 0, 0, 0], ["Sb", "4e", 0, 0, 0.3322], ["O", "4f", 0.3119, 0.3119, 0], ["O", "8j", 0.3009, 0.3009, 0.3264]], "relaxed_in": "LAK", "starting_structure": "a measured one from the Crystallography Open Database", "before_relaxation": {"space_group": "P4_2/mnm", "cell": {"a": 4.664, "c": 9.263}, "sites": [["Zn", "2a", 0, 0, 0], ["Sb", "4e", 0, 0, 0.3322], ["O", "4f", 0.315, 0.315, 0], ["O", "8j", 0.304, 0.304, 0.325]]}}, "values": {"volume_Å3_per_atom": 11.59, "density_g_per_cm3": 6.44, "formation_energy_eV_per_atom": -1.625, "band_gap_eV": 1.69, "least_direct_gap_eV": 1.69, "magnetic_order": "none"}, "measured": ["Measured at an unlisted temperature: a = 4.664 Å and c = 9.263 Å (Ercit et al., The Canadian Mineralogist, 2002; COD 9004697). The relaxed volume is 3.5% larger. In the measured cell, the relaxed fractional coordinates put every atom within 0.03 Å of its measured place."], "notes_on_the_results": {"notes": ["Relaxed ZnSb₂O₆: space group P4_2/mnm, 18 atoms in the primitive cell, 11.59 Å³ per atom, 6.44 g/cm³", "Neighbours: Zn has 6 O (2 at 2.08 and 4 at 2.10 Å) [ZnO₆ octahedron, angles 78 to 102°]. Sb has 6 O (2 at 1.99 and 4 at 2.01 Å) [SbO₆ octahedron, angles 77 to 100°]. O1 has 2 Sb at 2.01 Å and 1 Zn at 2.08 Å. O2 has 2 Sb at 1.99 and 2.01 Å and 1 Zn at 2.10 Å. The shortest Zn–Sb distance is 3.12 Å and Sb–Sb 3.15 Å.", "Formation energy: −1.625 eV per atom, from hcp Zn (space group P6_3/mmc), rhombohedral Sb (space group R-3m) and O₂ molecules.", "Magnetism: no moments survive from a start with parallel spins.", "Band gap (LAK): 1.69 eV, direct, at Γ."]}, "run_times": {"this_calculation": ["VASP, LAK single point, 2 runs (18 atoms): 5.7 min (100 k-points) and 6.7 min (32 k-points, spin-polarised, light settings) on 4 vCPUs (AMD EPYC).", "The learned potential PET-OMat, finite-difference Hessian to precondition DFT's relaxation (18 atoms): 10 s on 4 vCPUs (AMD EPYC).", "VASP, LAK relaxation (18 atoms, 32 k-points, 3 steps): 4.6 min on 16 vCPUs (AMD EPYC).", "VASP, LAK single point with band energies (18 atoms, 75 k-points, bands at 73 k-points): 5.1 min on 16 vCPUs (Intel Xeon).", "Together these used 3.4 vCPU-hours."]}}